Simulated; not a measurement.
{"formula": "Tl3Cd2F7", "space_group": "I4/mmm", "property": "spin–orbit splittings at the band edges", "method": {"name": "r²SCAN with spin–orbit coupling", "program": "dft", "known_error": "In our tests on 11 semiconductors with no atom heavier than tellurium, r²SCAN's split-off energies were typically 5% under the measured ones (in Carrier and Wei, arXiv:cond-mat/0403409), while its gaps are usually too narrow, and its spin splittings have had only one test against measurement (Sakano et al., arXiv:1205.3005)."}, "notes": ["The bands, and so the gap, were made self-consistent with spin–orbit coupling, with no atom moved.", "The crystal has an inversion, which with time reversal keeps every level twofold, so no band's spins are split.", "Coordinates of k are in the reciprocal axes of the conventional cell.", "The remaining notes are on the crystal's structure and ground state.", "Without spin–orbit coupling, the gap in r²SCAN of a halide of Tl or Pb is typically about 10% too narrow.", "With spin–orbit coupling a gap in r²SCAN is usually too narrow, so it needn't be nearer the real one than the gap without."], "structure": {"cell": {"a": 4.41, "c": 22.391}, "sites": [["Tl", "2a", 0, 0, 0], ["Tl", "4e", 0, 0, 0.1866], ["Cd", "4e", 0, 0, 0.401], ["F", "2b", 0, 0, 0.5], ["F", "4e", 0, 0, 0.3023], ["F", "8g", 0, 0.5, 0.0963]], "relaxed_in": "r²SCAN", "starting_structure": "a calculated one, made by putting other elements into a structure from the Materials Project or the Crystallography Open Database and relaxing it with the learned potential PET-OMat"}, "values": {"r²SCAN_gap_without_the_coupling_eV": 4.15, "r²SCAN_gap_with_the_coupling_eV": 3.98, "valence_top_at": "near k = (0.49, 0, 0.35)", "conduction_bottom_at": "near k = (0.48, 0, 0.76)", "valence_spin_splitting_meV": 0, "valence_spin_splitting_coefficient_α_eV_Å": 0, "conduction_spin_splitting_meV": 0, "conduction_spin_splitting_coefficient_α_eV_Å": 0}, "ground_state": {"method": "r²SCAN", "program": "dft", "energy_above_hull_meV_per_atom": 18, "magnetic_order": "none"}, "notes_on_the_results": {"notes": ["Without the coupling, neither edge is a threefold level that lies clear of the other bands, so no split-off energy is given."]}, "run_times": {"this_property": ["r²SCAN+SOC single point with band energies (12 atoms, 49 k-points, with a search for the band edges over many further k-points): 45 s on 16 vCPUs (Intel Xeon)."]}}